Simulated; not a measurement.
{"formula": "K6Pd3Br4Cl8", "space_group": "Amm2", "property": "refractive index and optical absorption", "method": {"name": "r²SCAN+rVV10 by independent particles, moved to HSE06's gap, without excitons, local fields, phonons or spin–orbit coupling", "program": "dft", "known_error": "In our tests on 54 crystals with direct gaps over 1.2 eV, it missed the refractive index measured below the gap by 3% on average, while Abbe numbers were about a quarter too high, and absorption near the edge was often only half the measured."}, "notes": ["If this gap lies between the filled and the empty d levels of Pd, excitations within that shell can absorb light far below it.", "The onsets share the error of HSE06's gap. We have no test on such crystals, and in our tests on nine compounds of Pd, Pt or Ir without moments, none an oxide, fluoride or chloride, HSE06 missed the measured gap by 0.3 eV on average, either way.", "Coordinates of k are in the reciprocal axes of the conventional cell.", "The remaining notes are on the crystal's structure and ground state.", "In our tests on compounds of Rh, Ir, Pd, Pt or Au with oxygen or a halogen, the gap in r²SCAN+rVV10 was typically 30 to 50% narrower than HSE06's, which may itself be too wide."], "structure": {"cell": {"a": 4.079, "b": 31.262, "c": 9.664}, "sites": [["K", "4d", 0, 0.084, 0.001], ["K", "4d", 0, 0.0862, 0.5], ["K", "4d", 0, 0.2452, 0.4931], ["Pd", "2b", 0.5, 0, 0.2514], ["Pd", "4e", 0.5, 0.1675, 0.7482], ["Br", "2b", 0.5, 0, -0.003], ["Br", "2b", 0.5, 0, 0.5051], ["Br", "4e", 0.5, 0.1686, 1.0006], ["Cl", "4e", 0.5, 0.0742, 0.2512], ["Cl", "4e", 0.5, 0.0935, 0.7508], ["Cl", "4e", 0.5, 0.1663, 0.5065], ["Cl", "4e", 0.5, 0.2415, 0.745]], "relaxed_in": "r²SCAN+rVV10", "starting_structure": "a calculated one from the Materials Project"}, "values": {"refractive_index_at_long_wavelengths": 1.78, "electronic_permittivity": 3.18, "refractive_index_at_589_nm": 1.83, "refractive_index_at_589_nm_by_polarisation": {"along a": 1.65, "along b": 1.89, "along c": 1.96}, "birefringence_at_long_wavelengths": 0.259, "birefringence_at_589_nm": 0.312, "abbe_number": null, "onset_of_direct_absorption_at_1_per_μm_eV": 3.66, "onset_above_band_gap_eV": 1.12, "onset_of_direct_absorption_at_10_per_μm_eV": 4.22, "direct_absorption_at_589_nm_per_μm": 0, "efficiency_of_an_ideal_solar_cell_0.5_μm_thick_by_direct_absorption_percent": 1.1}, "ground_state": {"method": "r²SCAN+rVV10", "program": "dft", "energy_above_hull_meV_per_atom": 1, "magnetic_order": "none"}, "notes_on_the_results": {"notes": ["Every transition is moved up by 1.17 eV, which makes the least direct gap 2.54 eV, as in HSE06. That is also its band gap.", "The transition across r²SCAN+rVV10's least direct gap, at the zone-boundary point k = (0, 1, 0), is forbidden or nearly so: its Kane energy 2|p|²/m is under 0.01 eV. The first transition at that point whose mean Kane energy is 1 eV or more lies 2.11 eV higher.", "Direct absorption that is under 1 per μm, but can still matter in a thick piece, begins at the least direct gap of 2.54 eV.", "Some polarisation reaches 1 per μm at 3.39 eV, and at 5.88 eV all of them do, a spread of 2.49 eV. By axis, it is first reached at 5.88 eV along a, 3.39 eV along b and 3.97 eV along c.", "Up to 10 eV, the mean ε₂, smoothed by 0.1 eV, has peaks of 4.0 at 4.7 eV, 3.1 at 5.8 eV and 2.7 at 6.4 eV.", "The mean index rises by 0.0432 from 656 to 486 nm, for an Abbe number of 19.3, which doesn't count, since the crystal absorbs at or near those wavelengths.", "Sunlight (AM1.5G) offers 5.7 mA/cm² above the band gap of 2.54 eV, of which a film 500 nm thick on a mirror, with no reflection at its front, absorbs 0.5. With only the radiative loss of a perfect absorber with that gap, a film's efficiency would be 1.1%."]}, "run_times": {"this_property": ["HSE06 single point with band energies (21 atoms, 35 k-points, bands at 6 k-points): 31 s on 32 vCPUs (AMD EPYC).", "r²SCAN+rVV10 single point with independent-particle optics (21 atoms, 35 k-points, 220 bands, k·p interpolation between the k-points): 5.5 min on 4 vCPUs (Intel Xeon).", "r²SCAN+rVV10 single point with independent-particle optics (21 atoms, 35 k-points, 1 k-point for the optics, 48 empty bands): 2.8 min on 4 vCPUs (Intel Xeon).", "Together these used 50 vCPU-minutes."]}}